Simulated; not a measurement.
{"series": "dissociative adsorption, as the site's atoms change (reaction: PH₃(g) → PH₂* + H*; crystal: Si₀.₇₅Ge₀.₂₅; face: (001)-2×1; cover of the other sites: none; site: the two atoms of one dimer; strain: that of growth on Si)", "what_changes": "the site's atoms", "about": "These values are gathered from the members' own records, and the series may have further members that aren't given here. A pair of members is compared in the methods that have both. The methods disagree on it if two put it in opposite orders, each by more than any stated margin, and it's otherwise too close to tell if one is within that margin. Signs are counted likewise. A percentage is null where the mean size is within the margin. Agreement between methods doesn't show that they're right.", "quantities": [{"quantity": "the barrier from the lowest earlier minimum on the surface to the saddle, in eV", "methods_and_checks": ["Plane-wave PAW DFT on slabs in the DFT code, with no zero-point terms. A learned potential proposed the structures, r²SCAN+rVV10 converged them, and any other method is a single point on those. This sort of step missed our check against measurements. Against 3 measured activation energies of hydrides' and HCl's sticking on Si(001) and Ge(001), with zero-point terms added and the lowest of our mechanisms for each, r²SCAN+rVV10 was off by 0.33 eV on average (98% of their mean size), and too low in each. On the same structures the error was 0.26 eV (77%) in HSE06-D3(BJ), 0.21 eV (62%) in rev-vdW-DF2, 0.19 eV (57%) in RPBE. An apparent activation energy of sticking is only a rough measure of the saddle's energy from the gas. RPBE has no dispersion term, so can put a state that dispersion binds, as it does a large adsorbed molecule, far too high. The methods' agreement is therefore also counted without it."], "members": [{"member": "at the two atoms of one dimer (bare Ge and bare Ge)", "note": "Its own record lists a doubt.", "r²SCAN+rVV10": 1.1, "HSE06-D3(BJ)": 1.24, "rev-vdW-DF2": 1.13, "RPBE": 1.11}, {"member": "at the two atoms of one dimer (bare Si and bare Ge)", "r²SCAN+rVV10": 0.88, "HSE06-D3(BJ)": 1.0, "rev-vdW-DF2": 0.88, "RPBE": 0.87}, {"member": "at the two atoms of one dimer (bare Si and bare Si)", "r²SCAN+rVV10": 0.88, "HSE06-D3(BJ)": 0.97, "rev-vdW-DF2": 0.86, "RPBE": 0.81}], "agreement": {"margin": 0.03, "all methods but RPBE": {"on_each_member's_sign": {"agree": 3, "disagree": 0}, "on_each_pair's_order": {"agree": 2, "disagree": 0, "too_close_to_tell": 1}}, "all methods": {"on_each_member's_sign": {"agree": 3, "disagree": 0}, "on_each_pair's_order": {"agree": 2, "disagree": 0, "too_close_to_tell": 1}}, "HSE06-D3(BJ) against r²SCAN+rVV10": {"on_each_member's_sign": {"agree": 3, "disagree": 0}, "on_each_pair's_order": {"agree": 2, "disagree": 0, "too_close_to_tell": 1}, "mean_difference": 0.117, "mean_absolute_difference_as_percent_of_the_mean_size": 12.2, "mean_absolute_difference_in_changes_between_members_as_percent_of_their_mean_size": 22.7}, "rev-vdW-DF2 against r²SCAN+rVV10": {"on_each_member's_sign": {"agree": 3, "disagree": 0}, "on_each_pair's_order": {"agree": 2, "disagree": 0, "too_close_to_tell": 1}, "mean_difference": 0.00333, "mean_absolute_difference_as_percent_of_the_mean_size": 1.7, "mean_absolute_difference_in_changes_between_members_as_percent_of_their_mean_size": 22.7}, "RPBE against r²SCAN+rVV10": {"on_each_member's_sign": {"agree": 3, "disagree": 0}, "on_each_pair's_order": {"agree": 2, "disagree": 0, "too_close_to_tell": 1}, "mean_difference": -0.0233, "mean_absolute_difference_as_percent_of_the_mean_size": 3.1, "mean_absolute_difference_in_changes_between_members_as_percent_of_their_mean_size": 36.4}}}, {"quantity": "the largest rise on the whole way from the reactants to the products, any desorption included, in eV", "methods_and_checks": ["Plane-wave PAW DFT on slabs in the DFT code, with no zero-point terms. A learned potential proposed the structures, r²SCAN+rVV10 converged them, and any other method is a single point on those. This sort of step missed our check against measurements. Against 3 measured activation energies of hydrides' and HCl's sticking on Si(001) and Ge(001), with zero-point terms added and the lowest of our mechanisms for each, r²SCAN+rVV10 was off by 0.33 eV on average (98% of their mean size), and too low in each. On the same structures the error was 0.26 eV (77%) in HSE06-D3(BJ), 0.21 eV (62%) in rev-vdW-DF2, 0.19 eV (57%) in RPBE. An apparent activation energy of sticking is only a rough measure of the saddle's energy from the gas. RPBE has no dispersion term, so can put a state that dispersion binds, as it does a large adsorbed molecule, far too high. The methods' agreement is therefore also counted without it."], "members": [{"member": "at the two atoms of one dimer (bare Ge and bare Ge)", "note": "Its own record lists a doubt.", "r²SCAN+rVV10": 1.1, "HSE06-D3(BJ)": 1.24, "rev-vdW-DF2": 1.13, "RPBE": 1.11}, {"member": "at the two atoms of one dimer (bare Si and bare Ge)", "r²SCAN+rVV10": 0.88, "HSE06-D3(BJ)": 1.0, "rev-vdW-DF2": 0.88, "RPBE": 0.87}, {"member": "at the two atoms of one dimer (bare Si and bare Si)", "r²SCAN+rVV10": 0.88, "HSE06-D3(BJ)": 0.97, "rev-vdW-DF2": 0.86, "RPBE": 0.81}], "agreement": {"margin": 0.03, "all methods but RPBE": {"on_each_member's_sign": {"agree": 3, "disagree": 0}, "on_each_pair's_order": {"agree": 2, "disagree": 0, "too_close_to_tell": 1}}, "all methods": {"on_each_member's_sign": {"agree": 3, "disagree": 0}, "on_each_pair's_order": {"agree": 2, "disagree": 0, "too_close_to_tell": 1}}, "HSE06-D3(BJ) against r²SCAN+rVV10": {"on_each_member's_sign": {"agree": 3, "disagree": 0}, "on_each_pair's_order": {"agree": 2, "disagree": 0, "too_close_to_tell": 1}, "mean_difference": 0.117, "mean_absolute_difference_as_percent_of_the_mean_size": 12.2, "mean_absolute_difference_in_changes_between_members_as_percent_of_their_mean_size": 22.7}, "rev-vdW-DF2 against r²SCAN+rVV10": {"on_each_member's_sign": {"agree": 3, "disagree": 0}, "on_each_pair's_order": {"agree": 2, "disagree": 0, "too_close_to_tell": 1}, "mean_difference": 0.00333, "mean_absolute_difference_as_percent_of_the_mean_size": 1.7, "mean_absolute_difference_in_changes_between_members_as_percent_of_their_mean_size": 22.7}, "RPBE against r²SCAN+rVV10": {"on_each_member's_sign": {"agree": 3, "disagree": 0}, "on_each_pair's_order": {"agree": 2, "disagree": 0, "too_close_to_tell": 1}, "mean_difference": -0.0233, "mean_absolute_difference_as_percent_of_the_mean_size": 3.1, "mean_absolute_difference_in_changes_between_members_as_percent_of_their_mean_size": 36.4}}}, {"quantity": "the saddle's energy from the gas, in eV", "methods_and_checks": ["Plane-wave PAW DFT on slabs in the DFT code, with no zero-point terms. A learned potential proposed the structures, r²SCAN+rVV10 converged them, and any other method is a single point on those. This sort of step missed our check against measurements. Against 3 measured activation energies of hydrides' and HCl's sticking on Si(001) and Ge(001), with zero-point terms added and the lowest of our mechanisms for each, r²SCAN+rVV10 was off by 0.33 eV on average (98% of their mean size), and too low in each. On the same structures the error was 0.26 eV (77%) in HSE06-D3(BJ), 0.21 eV (62%) in rev-vdW-DF2, 0.19 eV (57%) in RPBE. An apparent activation energy of sticking is only a rough measure of the saddle's energy from the gas. RPBE has no dispersion term, so can put a state that dispersion binds, as it does a large adsorbed molecule, far too high. The methods' agreement is therefore also counted without it."], "members": [{"member": "at the two atoms of one dimer (bare Ge and bare Ge)", "note": "Its own record lists a doubt.", "r²SCAN+rVV10": -0.18, "HSE06-D3(BJ)": -0.17, "rev-vdW-DF2": 0.03, "RPBE": 0.46}, {"member": "at the two atoms of one dimer (bare Si and bare Ge)", "r²SCAN+rVV10": -0.43, "HSE06-D3(BJ)": -0.41, "rev-vdW-DF2": -0.23, "RPBE": 0.19}, {"member": "at the two atoms of one dimer (bare Si and bare Si)", "r²SCAN+rVV10": -0.52, "HSE06-D3(BJ)": -0.56, "rev-vdW-DF2": -0.36, "RPBE": 0.05}], "agreement": {"margin": 0.03, "all methods but RPBE": {"on_each_member's_sign": {"agree": 2, "disagree": 0, "too_close_to_tell": 1}, "on_each_pair's_order": {"agree": 3, "disagree": 0}}, "all methods": {"on_each_member's_sign": {"agree": 0, "disagree": 3}, "on_each_pair's_order": {"agree": 3, "disagree": 0}}, "HSE06-D3(BJ) against r²SCAN+rVV10": {"on_each_member's_sign": {"agree": 3, "disagree": 0}, "on_each_pair's_order": {"agree": 3, "disagree": 0}, "mean_difference": -0.00333, "mean_absolute_difference_as_percent_of_the_mean_size": 6.2, "mean_absolute_difference_in_changes_between_members_as_percent_of_their_mean_size": 17.6}, "rev-vdW-DF2 against r²SCAN+rVV10": {"on_each_member's_sign": {"agree": 2, "disagree": 0, "too_close_to_tell": 1}, "on_each_pair's_order": {"agree": 3, "disagree": 0}, "mean_difference": 0.19, "mean_absolute_difference_as_percent_of_the_mean_size": 50.4, "mean_absolute_difference_in_changes_between_members_as_percent_of_their_mean_size": 14.7}, "RPBE against r²SCAN+rVV10": {"on_each_member's_sign": {"agree": 0, "disagree": 3}, "on_each_pair's_order": {"agree": 3, "disagree": 0}, "mean_difference": 0.61, "mean_absolute_difference_as_percent_of_the_mean_size": 161.9, "mean_absolute_difference_in_changes_between_members_as_percent_of_their_mean_size": 20.6}}}, {"quantity": "the adsorption energy, in eV", "methods_and_checks": ["Plane-wave PAW DFT on slabs in the DFT code, with no zero-point terms. A learned potential proposed the structures, r²SCAN+rVV10 converged them, and any other method is a single point on those. This sort of step missed our check against measurements. Against 3 measured activation energies of hydrides' and HCl's sticking on Si(001) and Ge(001), with zero-point terms added and the lowest of our mechanisms for each, r²SCAN+rVV10 was off by 0.33 eV on average (98% of their mean size), and too low in each. On the same structures the error was 0.26 eV (77%) in HSE06-D3(BJ), 0.21 eV (62%) in rev-vdW-DF2, 0.19 eV (57%) in RPBE. An apparent activation energy of sticking is only a rough measure of the saddle's energy from the gas. RPBE has no dispersion term, so can put a state that dispersion binds, as it does a large adsorbed molecule, far too high. The methods' agreement is therefore also counted without it."], "members": [{"member": "at the two atoms of one dimer (bare Ge and bare Ge)", "note": "Its own record lists a doubt.", "r²SCAN+rVV10": -1.28, "HSE06-D3(BJ)": -1.41, "rev-vdW-DF2": -1.1, "RPBE": -0.65}, {"member": "at the two atoms of one dimer (bare Si and bare Ge)", "r²SCAN+rVV10": -1.3, "HSE06-D3(BJ)": -1.41, "rev-vdW-DF2": -1.11, "RPBE": -0.67}, {"member": "at the two atoms of one dimer (bare Si and bare Si)", "r²SCAN+rVV10": -1.4, "HSE06-D3(BJ)": -1.53, "rev-vdW-DF2": -1.22, "RPBE": -0.76}], "agreement": {"margin": 0.03, "all methods but RPBE": {"on_each_member's_sign": {"agree": 3, "disagree": 0}, "on_each_pair's_order": {"agree": 2, "disagree": 0, "too_close_to_tell": 1}}, "all methods": {"on_each_member's_sign": {"agree": 3, "disagree": 0}, "on_each_pair's_order": {"agree": 2, "disagree": 0, "too_close_to_tell": 1}}, "HSE06-D3(BJ) against r²SCAN+rVV10": {"on_each_member's_sign": {"agree": 3, "disagree": 0}, "on_each_pair's_order": {"agree": 2, "disagree": 0, "too_close_to_tell": 1}, "mean_difference": -0.123, "mean_absolute_difference_as_percent_of_the_mean_size": 9.3, "mean_absolute_difference_in_changes_between_members_as_percent_of_their_mean_size": 16.7}, "rev-vdW-DF2 against r²SCAN+rVV10": {"on_each_member's_sign": {"agree": 3, "disagree": 0}, "on_each_pair's_order": {"agree": 2, "disagree": 0, "too_close_to_tell": 1}, "mean_difference": 0.183, "mean_absolute_difference_as_percent_of_the_mean_size": 13.8, "mean_absolute_difference_in_changes_between_members_as_percent_of_their_mean_size": 8.3}, "RPBE against r²SCAN+rVV10": {"on_each_member's_sign": {"agree": 3, "disagree": 0}, "on_each_pair's_order": {"agree": 2, "disagree": 0, "too_close_to_tell": 1}, "mean_difference": 0.633, "mean_absolute_difference_as_percent_of_the_mean_size": 47.7, "mean_absolute_difference_in_changes_between_members_as_percent_of_their_mean_size": 8.3}}}, {"quantity": "the reaction energy, in eV", "methods_and_checks": ["Plane-wave PAW DFT on slabs in the DFT code, with no zero-point terms. A learned potential proposed the structures, r²SCAN+rVV10 converged them, and any other method is a single point on those. This sort of step missed our check against measurements. Against 3 measured activation energies of hydrides' and HCl's sticking on Si(001) and Ge(001), with zero-point terms added and the lowest of our mechanisms for each, r²SCAN+rVV10 was off by 0.33 eV on average (98% of their mean size), and too low in each. On the same structures the error was 0.26 eV (77%) in HSE06-D3(BJ), 0.21 eV (62%) in rev-vdW-DF2, 0.19 eV (57%) in RPBE. An apparent activation energy of sticking is only a rough measure of the saddle's energy from the gas. RPBE has no dispersion term, so can put a state that dispersion binds, as it does a large adsorbed molecule, far too high. The methods' agreement is therefore also counted without it."], "members": [{"member": "at the two atoms of one dimer (bare Ge and bare Ge)", "note": "Its own record lists a doubt.", "r²SCAN+rVV10": -1.61, "HSE06-D3(BJ)": -1.67, "rev-vdW-DF2": -1.28, "RPBE": -0.88}, {"member": "at the two atoms of one dimer (bare Si and bare Ge)", "r²SCAN+rVV10": -1.89, "HSE06-D3(BJ)": -1.94, "rev-vdW-DF2": -1.58, "RPBE": -1.18}, {"member": "at the two atoms of one dimer (bare Si and bare Si)", "r²SCAN+rVV10": -2.32, "HSE06-D3(BJ)": -2.35, "rev-vdW-DF2": -2.06, "RPBE": -1.67}], "agreement": {"margin": 0.03, "all methods but RPBE": {"on_each_member's_sign": {"agree": 3, "disagree": 0}, "on_each_pair's_order": {"agree": 3, "disagree": 0}}, "all methods": {"on_each_member's_sign": {"agree": 3, "disagree": 0}, "on_each_pair's_order": {"agree": 3, "disagree": 0}}, "HSE06-D3(BJ) against r²SCAN+rVV10": {"on_each_member's_sign": {"agree": 3, "disagree": 0}, "on_each_pair's_order": {"agree": 3, "disagree": 0}, "mean_difference": -0.0467, "mean_absolute_difference_as_percent_of_the_mean_size": 2.4, "mean_absolute_difference_in_changes_between_members_as_percent_of_their_mean_size": 4.2}, "rev-vdW-DF2 against r²SCAN+rVV10": {"on_each_member's_sign": {"agree": 3, "disagree": 0}, "on_each_pair's_order": {"agree": 3, "disagree": 0}, "mean_difference": 0.3, "mean_absolute_difference_as_percent_of_the_mean_size": 15.5, "mean_absolute_difference_in_changes_between_members_as_percent_of_their_mean_size": 9.9}, "RPBE against r²SCAN+rVV10": {"on_each_member's_sign": {"agree": 3, "disagree": 0}, "on_each_pair's_order": {"agree": 3, "disagree": 0}, "mean_difference": 0.697, "mean_absolute_difference_as_percent_of_the_mean_size": 35.9, "mean_absolute_difference_in_changes_between_members_as_percent_of_their_mean_size": 11.3}}}]}